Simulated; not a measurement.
{"formula": "Y3AuZn", "space_group": "Cmcm", "property": "electric field gradients and quadrupole couplings", "method": {"name": "r²SCAN", "program": "dft", "known_error": "These runs use the DFT code's usual PAW data, as the ground state did."}, "notes": ["The gradients are for atoms at rest. Vzz is the tensor's principal value of largest size. A coupling is the size of eQVzz/h, for the isotope's tabulated quadrupole moment Q (Stone, IAEA, INDC(NDS)-0833, 2021). A site's number counts its element's sites in the structure's order.", "Spin–orbit coupling is left out, which can move the gradients at and beside Au. In our tests it moved some heavy elements' by next to nothing, and Bi's in Bi₂Se₃ by over half.", "The gradients are those of the magnetic state, whose order, uneven filling of the orbitals or slight distortion can give a site a gradient or an asymmetry that the structure's symmetry forbids. Where it makes a site's atoms differ, the largest is given. An NQR line leaves out the hyperfine field of that order, which would split it.", "The remaining notes are on the crystal's structure and ground state.", "r²SCAN can give a metal moments that are too large, or that the real one lacks, and can choose the wrong order."], "caution": "Some of these results are doubtful; see the notes after them.", "values": {"sites": {"Y1": {"Vzz_1e21_V_per_m2": -0.22, "asymmetry": 0.7}, "Y2": {"Vzz_1e21_V_per_m2": 0.79, "asymmetry": 0.99}, "Y3": {"Vzz_1e21_V_per_m2": -1.33, "asymmetry": 0.7}, "Au": {"Vzz_1e21_V_per_m2": 1.8, "asymmetry": 0.54, "Vzz_axis": "at 46° to its shortest bond (to Y)", "isotope": "197Au", "quadrupole_coupling_size_MHz": 23.9, "highest_NQR_line_MHz": 12.5}, "Zn": {"Vzz_1e21_V_per_m2": -1.56, "asymmetry": 0.14, "isotope": "67Zn", "quadrupole_coupling_size_MHz": 4.62, "highest_NQR_line_MHz": 1.38}}}, "structure": {"cell": {"a": 5.051, "b": 19.541, "c": 5.075}, "sites": [["Y", "4c", 0, 0.0667, 0.25], ["Y", "4c", 0, 0.2486, 0.25], ["Y", "4c", 0, 0.43, 0.25], ["Au", "4c", 0, 0.6601, 0.25], ["Zn", "4c", 0, 0.8442, 0.25]], "relaxed_in": "r²SCAN", "starting_structure": "a calculated one from the Alexandria database"}, "ground_state": {"method": "r²SCAN", "program": "dft", "energy_above_hull_meV_per_atom": 67, "magnetic_order": "antiferromagnetic"}, "notes_on_the_results": {"notes": ["At Au, a coarser mesh of k-points changes the gradient by 8%.", "By Löwdin's projections in the DFT code, Au's d orbitals hold 9.58 electrons, and dxy + dx²−y² − (dxz + dyz)/2 − dz² is 0.00, with z along the axis of Vzz. These counts move charge from anions to cations, so they compare only between sites with like neighbours, and to about 0.03 electron. A positive imbalance makes Vzz more positive, but uneven p orbitals, which aren't counted, often outweigh it.", "The gradient at Au is less sure than the known error says. Those of linear gold(I) were 11 to 38% too small, and those of square-planar gold(III) up to 1.9 mm/s off, most of all where the measured one is near zero.", "At Y1, Y2, Y3 and Zn, a coarser mesh of k-points may change the gradient by up to a quarter, or by 0.04 × 10²¹ V/m² where it is small.", "Where the asymmetry is near 1, Vzz's sign and axis say little."]}, "run_times": {"this_property": ["r²SCAN single point with electric field gradients (20 atoms, 384 k-points, spin-polarised): 4.0 min on 16 vCPUs (Intel Xeon).", "r²SCAN single point with electric field gradients on a coarser k-mesh as a check (20 atoms, 192 k-points, spin-polarised): 68 s on 16 vCPUs (Intel Xeon).", "r²SCAN single point (20 atoms, 192 k-points, spin-polarised): 3.0 min on 16 vCPUs (AMD EPYC).", "Together these used 2.2 vCPU-hours."]}}